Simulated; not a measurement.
{"formula": "MnWO4", "space_group": "P2/c", "property": "the electronic and static permittivities, Born charges and optical vibrations at Γ", "method": {"name": "the dielectric response, starting from the crystal as relaxed in revPBE+D3", "program": "our DFT code", "run_in": "revPBE+D3", "as_run": ["Our DFT code calculated the response to a field and the vibrations at Γ by perturbation theory in revPBE+D3, for the relaxed crystal, in its magnetic order."], "by_quantity": ["birefringence: revPBE+D3, of the electrons alone, at long wavelengths; in size", "refractive index: revPBE+D3, of the electrons alone, at long wavelengths"], "in_general": "Perturbation theory gives the electronic permittivity and, except in most magnets, the Born charges. Where it can't take the ground state's functional, another stands in. Harmonic vibrations give the ions' part. Against measurements, r²SCAN's electronic permittivity was typically 5% off (HSE06's 2%), at worst 31% high or 66% low, and the top frequency 3%. Across 120 crystals, r²SCAN's static permittivity was typically 4% off below 20, and 21% above. Our DFT code gives the electrons' response and force constants. A repeat uses VASP. Our own scripts take slopes where runs give only forces or Berry phases, impose symmetry and sum rules, find the modes, and apply Gonze and Lee's formulas.", "caveats": ["In our tests r²SCAN's ε∞ was 7% above measurement in GaAs, but 29% in Cu₂O, whose band edge has d states."]}, "notes": ["Our DFT code calculated the response to a field and the vibrations at Γ by perturbation theory in revPBE+D3, for the relaxed crystal, in its magnetic order."], "caution": "Some of these results are doubtful; see the notes after them.", "values": {"electronic_permittivity": 8.02, "static_permittivity": 19.7, "refractive_index": 2.833, "birefringence": 0.404, "lowest_optical_vibration_at_Γ_in_cm⁻¹": 91, "highest_vibration_at_Γ_without_the_longitudinal_shift_in_cm⁻¹": 796, "highest_vibration_at_Γ_with_the_longitudinal_shift_in_cm⁻¹": 800}, "structure": {"cell": {"a": 4.753, "b": 5.759, "c": 4.996, "beta": 91.07}, "sites": [["Mn", "2e", 0, 0.1787, 0.25], ["W", "2f", 0.5, 0.679, 0.25], ["O", "4g", 0.2447, 0.1242, 0.5999], ["O", "4g", 0.2831, 0.3947, 0.0602]], "relaxed_in": "revPBE+D3", "starting_structure": "a measured one from the Crystallography Open Database"}, "notes_on_the_results": {"notes": ["Electronic permittivity ε∞, with the ions held: 6.92 along b, and from 7.94 to 9.21 in the plane of a and c, with a mean of 8.02. Well below the gap and above the vibrations, the mean gives a refractive index of 2.833, and the birefringence is 0.404. In revPBE+D3, whose gaps are usually too narrow, the least direct gap is only 1.44 eV, so the index and the figures that follow from it may be too large. In our tests r²SCAN's ε∞ was 7% above measurement in GaAs, but 29% in Cu₂O, whose band edge has d states.", "Born charges in e, as means over directions: Mn +2.78 (principal values +2.53, +2.58 and +3.23), W +6.44 (principal values +5.70, +5.87 and +7.74), O1 −2.11 (principal values −3.93, −1.43 and −0.96), O2 −2.50 (principal values −4.02, −2.52 and −0.98).", "Static permittivity, with the ions free and the cell held: 15.6 along b, and from 19.5 to 24.1 in the plane of a and c, with a mean of 19.7. Of the 11.7 that the ions add to the mean, 2.15 comes from the vibration at 260 cm⁻¹ (kinetic energy 75% O and 16% W), 1.54 from that at 235 cm⁻¹ (84% O and 14% W) and 1.43 from that at 521 cm⁻¹ (89% O and 10% W). The lowest vibration that adds 0.1 or more is at 154 cm⁻¹ (48% O and 44% Mn), and adds 0.75. The polar vibrations' mean frequency, weighted by what each adds and taken over inverse squares, is 249 cm⁻¹.", "Optical vibrations at Γ, without the longitudinal shift, run from 91 to 796 cm⁻¹, and number 33. The lowest one's kinetic energy is 82% W and 11% Mn, and the highest one's 96% O. With the field that a long polar wave brings, the highest frequency in any direction is 800 cm⁻¹."], "on_the_method": {"caveats": ["In revPBE+D3, whose gaps are usually too narrow, the least direct gap is only 1.44 eV, so the index and the figures that follow from it may be too large.", "D3's coefficients change steeply with this crystal's size, which may have given it a false cell, energy, modulus or magnetic order."]}}, "run_times": {"this_calculation": ["Our DFT code, revPBE+D3 DFPT Γ-point phonons, permittivity and Born charges with their ground state (24 atoms, 90 k-points, 360-point k-mesh for the field's response in a reduced basis, spin-polarised): 30 min on 16 vCPUs (Intel Xeon)."]}}